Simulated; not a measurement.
{"formula": "Sc3SeI4Cl3", "space_group": "P3m1", "property": "band gap", "method": {"name": "HSE06, without phonons or spin–orbit coupling, but for the values that name the coupling", "program": "dft", "known_error": "In our tests on 150 semiconductors to which it gave 1 to 4 eV, HSE06 missed the measured gap by 0.3 eV on average, and was up to about 1 eV too narrow in ionic ones."}, "notes": ["The change that spin–orbit coupling makes to the gap is from HSE06 made self-consistent with it.", "In our tests on 16 gaps under 4 eV, HSE06 with the coupling was 0.2 eV narrower than measured on average, and it can be 1 eV narrower in an ionic crystal."], "values": {"band_gap_eV": 2.71, "gap_type": "direct", "valence_top_at": "Γ", "conduction_bottom_at": "Γ", "least_direct_gap_eV": 2.71, "band_gap_with_spin_orbit_eV": 2.43, "least_direct_gap_with_spin_orbit_eV": 2.43}, "structure": {"cell": {"a": 7.921, "c": 6.487}, "sites": [["Sc", "3d", 0.1527, 0.8473, 0], ["Se", "1a", 0, 0, 0.2404], ["I", "1b", "1/3", "2/3", 0.7366], ["I", "3d", 0.5026, 0.4974, 0.2444], ["Cl", "3d", 0.8504, 0.1496, 0.7821]], "relaxed_in": "r²SCAN+rVV10", "starting_structure": "a calculated one from the Open Quantum Materials Database"}, "ground_state": {"method": "r²SCAN+rVV10", "program": "dft", "energy_above_hull_meV_per_atom": 43, "band_gap_eV": 1.98, "band_gap_with_spin_orbit_eV": 1.74, "magnetic_order": "none"}, "run_times": {"this_property": ["HSE06 single point with band energies, 2 runs (11 atoms): 29 s (18 k-points, bands at 1 k-point) and 45 s (36 k-points, bands at 2 k-points) on 16 vCPUs (Intel Xeon).", "HSE06+SOC single point with band energies (11 atoms, 18 k-points, bands at 1 k-point): 95 s on 32 vCPUs (Intel Xeon).", "Together these used 70 vCPU-minutes."]}}